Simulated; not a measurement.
{"series": "Permittivity and gap: perovskite ATiO₃ with 1 Zn for Ti and 2 La for A in 8 formula units, in the lowest arrangement found, stress-free", "what_changes": "A", "about": "These values are gathered from the members' own records, and the series may have further members that aren't given here. A pair of members is compared in the methods that have both. The methods disagree on it if two put it in opposite orders, each by more than any stated margin, and it's otherwise too close to tell if one is within that margin. Signs are counted likewise. A percentage is null where the mean size is within the margin. Agreement between methods doesn't show that they're right.", "quantities": [{"quantity": "1000 over the mean static permittivity", "methods_and_checks": [{"for": ["Ba"], "about": "DFT in VASP at 0 K, in small ordered cells, from structures that the learned potential PET-MAD proposed. Each functional has its own relaxations. A ferroelectric cell's permittivity is that of one frozen domain. So a dopant or strain that makes it more polar can lower it here, and yet raise it at room temperature, by bringing the Curie point nearer. No such permittivity has a check against measurements. Of the checks against measurements that bear on such cells, r²SCAN+rVV10 passed 2 and missed 3, as the members' records say. It missed the check of changes with doping and alloying. A doped cell is one arrangement in one shape of cell, either of which can decide the sign of a change."}, {"for": ["Ca"], "about": "DFT in VASP at 0 K, in small ordered cells, from structures that the learned potential PET-MAD proposed. Each functional has its own relaxations. A ferroelectric cell's permittivity is that of one frozen domain. So a dopant or strain that makes it more polar can lower it here, and yet raise it at room temperature, by bringing the Curie point nearer. No such permittivity has a check against measurements. Of the checks against measurements that bear on such cells, r²SCAN+rVV10 passed 2 and missed 3, as the members' records say. It missed the check of changes with doping and alloying. A doped cell is one arrangement in one shape of cell, either of which can decide the sign of a change. Undoped CaTiO₃'s permittivity in r²SCAN+rVV10 is about 290 to 590 along its axes, against a measured 170 at room temperature (quoted by Železný and others)."}, {"for": ["Sr"], "about": "DFT in VASP at 0 K, in small ordered cells, from structures that the learned potential PET-MAD proposed. Each functional has its own relaxations. A ferroelectric cell's permittivity is that of one frozen domain. So a dopant or strain that makes it more polar can lower it here, and yet raise it at room temperature, by bringing the Curie point nearer. No such permittivity has a check against measurements. Of the checks against measurements that bear on such cells, r²SCAN+rVV10 passed 2 and missed 3, as the members' records say. It missed the check of changes with doping and alloying. A doped cell is one arrangement in one shape of cell, either of which can decide the sign of a change. Undoped SrTiO₃ is slightly ferroelectric here in r²SCAN+rVV10 and PBEsol, but not in the LDA, so a change that undoes this can raise its permittivity. The real crystal isn't polar even when cold, because of its ions' quantum motion, which is left out here."}], "members": [{"member": "Ba", "note": "As the cell repeats, its added La and Zn atoms form endless rows of sites under 4 Å apart. By formal charges, its ions' shifts give a polarisation in µC/cm² of 19.8 in r²SCAN+rVV10, 21.2 in PBEsol and 16.9 in the LDA. Its own record lists a doubt.", "r²SCAN+rVV10": 7.9, "PBEsol": 6.6, "LDA": 4.4}, {"member": "Ca", "note": "As the cell repeats, its added La and Zn atoms form endless rows of sites under 4 Å apart. By formal charges, its ions' shifts give a polarisation in µC/cm² of 8.7 in r²SCAN+rVV10, 9.7 in PBEsol and 4.9 in the LDA. Its own record lists a doubt.", "r²SCAN+rVV10": 8.7, "PBEsol": 8.1, "LDA": 8.9}, {"member": "Sr", "note": "As the cell repeats, its added La and Zn atoms form endless rows of sites under 4 Å apart. By formal charges, its ions' shifts give a polarisation in µC/cm² of 10.6 in r²SCAN+rVV10, 13.5 in PBEsol and 8.7 in the LDA. Its own record lists a doubt.", "r²SCAN+rVV10": 6.7, "PBEsol": 8.5, "LDA": 7.0}], "agreement": {"margin": 0.3, "all methods": {"on_each_member's_sign": {"agree": 3, "disagree": 0}, "on_each_pair's_order": {"agree": 1, "disagree": 2}}, "PBEsol against r²SCAN+rVV10": {"on_each_member's_sign": {"agree": 3, "disagree": 0}, "on_each_pair's_order": {"agree": 1, "disagree": 2}, "mean_difference": -0.0333, "mean_absolute_difference_as_percent_of_the_mean_size": 15.9, "mean_absolute_difference_in_changes_between_members_as_percent_of_their_mean_size": 155.0}, "LDA against r²SCAN+rVV10": {"on_each_member's_sign": {"agree": 3, "disagree": 0}, "on_each_pair's_order": {"agree": 2, "disagree": 1}, "mean_difference": -1.0, "mean_absolute_difference_as_percent_of_the_mean_size": 17.2, "mean_absolute_difference_in_changes_between_members_as_percent_of_their_mean_size": 190.0}}}, {"quantity": "the permittivity between fields of ±1 MV/cm along the most polarisable axis", "methods_and_checks": ["DFT in VASP at 0 K, in small ordered cells, from structures that the learned potential PET-MAD proposed. Each functional has its own relaxations. Of the checks against measurements that bear on such cells, r²SCAN+rVV10 passed none and missed 1, as the members' records say. A doped cell is one arrangement in one shape of cell, either of which can decide the sign of a change."], "members": [{"member": "Ba", "note": "As the cell repeats, its added La and Zn atoms form endless rows of sites under 4 Å apart. The field switches it in r²SCAN+rVV10 and PBEsol. Its own record lists a doubt.", "r²SCAN+rVV10": 186.0, "PBEsol": 188.0, "LDA": 171.0}, {"member": "Ca", "note": "As the cell repeats, its added La and Zn atoms form endless rows of sites under 4 Å apart. Its own record lists a doubt.", "r²SCAN+rVV10": 127.0, "PBEsol": 137.0, "LDA": 107.0}, {"member": "Sr", "note": "As the cell repeats, its added La and Zn atoms form endless rows of sites under 4 Å apart. The field switches it in r²SCAN+rVV10 and PBEsol. Its own record lists a doubt.", "r²SCAN+rVV10": 179.0, "PBEsol": 182.0, "LDA": 151.0}], "agreement": {"margin": 5.1, "all methods": {"on_each_member's_sign": {"agree": 3, "disagree": 0}, "on_each_pair's_order": {"agree": 3, "disagree": 0}}, "PBEsol against r²SCAN+rVV10": {"on_each_member's_sign": {"agree": 3, "disagree": 0}, "on_each_pair's_order": {"agree": 3, "disagree": 0}, "mean_difference": 5.0, "mean_absolute_difference_as_percent_of_the_mean_size": 3.0, "mean_absolute_difference_in_changes_between_members_as_percent_of_their_mean_size": 13.6}, "LDA against r²SCAN+rVV10": {"on_each_member's_sign": {"agree": 3, "disagree": 0}, "on_each_pair's_order": {"agree": 3, "disagree": 0}, "mean_difference": -21.0, "mean_absolute_difference_as_percent_of_the_mean_size": 12.8, "mean_absolute_difference_in_changes_between_members_as_percent_of_their_mean_size": 22.0}}}, {"quantity": "the gap, in eV", "methods_and_checks": ["DFT in VASP at 0 K, in small ordered cells, from structures that the learned potential PET-MAD proposed. Each functional has its own relaxations, but for the hybrids and any G₀W₀, which are on the r²SCAN+rVV10 structures. Of the checks against measurements that bear on such cells, HSE06 passed 1 and missed none, as the members' records say. A doped cell is one arrangement in one shape of cell, either of which can decide the sign of a change."], "members": [{"member": "Ba", "note": "As the cell repeats, its added La and Zn atoms form endless rows of sites under 4 Å apart. Its own record lists a doubt.", "r²SCAN+rVV10": 2.3, "PBEsol": 1.93, "LDA": 1.64, "HSE06": 3.52, "dielectric-dependent hybrid": 3.5}, {"member": "Ca", "note": "As the cell repeats, its added La and Zn atoms form endless rows of sites under 4 Å apart. Its own record lists a doubt.", "r²SCAN+rVV10": 2.07, "PBEsol": 1.76, "LDA": 1.59, "HSE06": 3.37, "dielectric-dependent hybrid": 3.34}, {"member": "Sr", "note": "As the cell repeats, its added La and Zn atoms form endless rows of sites under 4 Å apart. Its own record lists a doubt.", "r²SCAN+rVV10": 1.94, "PBEsol": 1.68, "LDA": 1.43, "HSE06": 3.23, "dielectric-dependent hybrid": 3.19}], "agreement": {"margin": 0.02, "all methods": {"on_each_member's_sign": {"agree": 3, "disagree": 0}, "on_each_pair's_order": {"agree": 3, "disagree": 0}}, "PBEsol against r²SCAN+rVV10": {"on_each_member's_sign": {"agree": 3, "disagree": 0}, "on_each_pair's_order": {"agree": 3, "disagree": 0}, "mean_difference": -0.313, "mean_absolute_difference_as_percent_of_the_mean_size": 14.9, "mean_absolute_difference_in_changes_between_members_as_percent_of_their_mean_size": 30.6}, "LDA against r²SCAN+rVV10": {"on_each_member's_sign": {"agree": 3, "disagree": 0}, "on_each_pair's_order": {"agree": 3, "disagree": 0}, "mean_difference": -0.55, "mean_absolute_difference_as_percent_of_the_mean_size": 26.1, "mean_absolute_difference_in_changes_between_members_as_percent_of_their_mean_size": 50.0}, "HSE06 against r²SCAN+rVV10": {"on_each_member's_sign": {"agree": 3, "disagree": 0}, "on_each_pair's_order": {"agree": 3, "disagree": 0}, "mean_difference": 1.27, "mean_absolute_difference_as_percent_of_the_mean_size": 60.4, "mean_absolute_difference_in_changes_between_members_as_percent_of_their_mean_size": 22.2}, "dielectric-dependent hybrid against r²SCAN+rVV10": {"on_each_member's_sign": {"agree": 3, "disagree": 0}, "on_each_pair's_order": {"agree": 3, "disagree": 0}, "mean_difference": 1.24, "mean_absolute_difference_as_percent_of_the_mean_size": 59.0, "mean_absolute_difference_in_changes_between_members_as_percent_of_their_mean_size": 19.4}}}]}